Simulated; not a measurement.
{"material": "amorphous HfO₂", "defect": "Ag in place of Hf", "method": "These results are calculated by density functional theory, in the hybrid HSE06 unless a key names another functional. The film is modelled by 6 periodic cells, with no surface, which were chosen from 12 for a low energy and a wide gap. First the learned potential PET-MAD-S 1.6 quenched them from the melt at about 70 K/ps, with springs to keep hot anions from pairing. r²SCAN then aged each by keeping whichever of over 100 local disturbances lowered it, and r²SCAN+rVV10 relaxed it to zero stress. Plain r²SCAN then relaxed its atoms once more. Each site is a random Hf atom of a cell. The film only relaxes about the defect, and isn't melted or annealed with it, so an impurity that was there during growth may be bonded otherwise. Our plane-wave PAW DFT code relaxed each charge at fixed volume and spin, first in r²SCAN (500 eV) from distorted starts and from the neighbouring charges' structures, and then in HSE06 (450 eV) from the best of those, at Γ. Spin–orbit coupling and zero-point motion are left out. Charged cells have Kumagai and Oba's correction, and vertical levels that of Gake et al., both in our own code, with the film's dielectric constants from perturbation theory in r²SCAN, at Γ in one to three of its cells.", "known_error": "In our tests, mostly on vacancies, H and main-group guests in oxides and nitrides, a site's thermodynamic level in HSE06 moved by 0.05 eV in VASP at the same structures (root mean square), by 0.2 in a cell four times as large, and by 0.2 with 60% more starts, which moved a mean of six sites by 0.1. Most hardly moved, and a few by 1 eV or more. Those starts moved HSE06's vertical levels by 0.4 eV, and formation energies in both HSE06 and r²SCAN by 0.2, apart from two sites in Si₃N₄. Where we compared them, HSE06's gaps of such cells lay from about 1.5 eV under measured ones (SiO₂ and AlN) to about 1 over (Nb₂O₅), so whether a level near an edge is in a real film's gap isn't settled.", "check_against_measurements": "In HSE06, eleven vertical levels in amorphous oxides were 0.9 eV from measured absorption, photoemission and detrapping energies (root mean square), which misses our bar of 0.6, though an absorption also has the attraction that these leave out. The error in a change was 1.2 eV, against 2.1 for predicting none. HSE06's thermodynamic levels in two silicate glasses failed against redox potentials in melts: under 80% of pairs were in order, and changes were worse than predicting none. A melt compensates each charge and these cells don't, and the errors follow the defect's charge, by about 1 eV for each unit.", "definitions": "A level is the Fermi level at which two relaxed charges are equal in energy, whatever barrier lies between them. A vertical level keeps the atoms of its first charge, and has no attraction between electron and hole. Each method's edges are its own highest filled and lowest empty levels of the same cell with nothing added. They can be tail states, and they and the film's own traps can lie on the miscoordinated atoms that a fast quench leaves. U is the level at which a charge gains an electron less that at which it loses one. It is given only at sites where every carrier is on or beside the defect, and the spin on the Ag changes in both steps with no bond between anions made or broken, so its mean needn't be the difference of the mean levels. A carrier counts as spread if under about half of it lies in a sphere of 15 atoms' volume. So small a cell can't hold a shallow, hydrogen-like state. A state with no unpaired electron is spin-restricted. Each method has its own state of each charge, which is the lowest that it found, except that one with a spread carrier has to be 0.7 eV lower to count, and one with a carrier trapped elsewhere 0.5 eV. Charges that weren't tried can be lower, as the film itself can trap further carriers. A bond is any contact within 0.45 Å of the covalent radii's sum that no third atom bridges at over 80°. Formation energies have the Fermi level at the method's own valence edge, and exchange atoms with fcc Ag and hcp Hf. They leave out what the glass itself gained, where undoing the defect shows a gain. If the Ag held all the change, its formal valence would be the charge plus 4. An atom's spin or share is that in its Voronoi cell.", "charges_tried": ["0", "−1", "−2", "−3"], "site": "5 of 6", "place_angstrom": [2.0, 3.44, 8.98], "bonds_of_the_Hf_that_was_there_in_r2scan": "O at 2.01, O at 2.01, O at 2.06, O at 2.10, O at 2.11, O at 2.14 Å", "the_host_cells_atoms_by_number_of_bonds_in_r2scan": {"Hf": {"5": 1, "6": 17, "7": 16, "8": 1, "9": 1}, "O": {"2": 2, "3": 48, "4": 22}}, "structure_before_relaxing_made_from_the_r2scan_host": {"lattice_angstrom": [[11.121, 0.202, -0.323], [0.203, 11.042, -0.149], [-0.323, -0.149, 10.817]], "positions_angstrom": {"Hf1": [4.98, 5.27, 3.17], "Hf2": [10.66, 5.91, 9.07], "Hf3": [10.78, 9.32, 4.62], "Hf4": [8.72, 0.39, 9.89], "Hf5": [2.32, 7.56, 9.04], "Hf6": [1.1, 0.61, 3.82], "Hf7": [5.89, 2.84, 9.09], "Hf8": [9.4, 3.11, 7.99], "Hf9": [10.93, 4.09, 4.29], "Hf10": [3.6, 10.79, 1.56], "Hf11": [7.27, 9.58, 3.83], "Hf12": [7.41, 6.51, 8.43], "Hf13": [3.95, 2.83, 0.96], "Hf14": [3.06, 3.45, 5.33], "Hf15": [5.07, 8.08, 0.46], "Hf16": [4.77, 7.04, 6.09], "Hf17": [9.9, 5.91, 1.85], "Hf18": [1.32, 6.04, 6.31], "Hf19": [1.15, 1.34, 0.29], "Hf20": [9.69, 2.65, 1.61], "Hf21": [2.74, 8.35, 3.7], "Hf22": [10.43, 8.99, 8.41], "Hf23": [6.66, 0.23, 1.15], "Hf24": [2.11, 5.66, 0.87], "Hf25": [8.87, 1.4, 5.24], "Hf26": [3.83, 10.67, 5.91], "Hf27": [0.79, 0.04, 7.75], "Hf28": [7.2, 9.42, 6.94], "Hf29": [5.41, 1.33, 4.02], "Hf30": [8.52, 8.48, 0.38], "Hf31": [6.93, 5.32, 0.62], "Hf32": [4.43, 10.72, 9.2], "Hf33": [6.43, 3.91, 5.71], "Hf34": [0.59, 8.79, 1.26], "Hf35": [8.18, 6.65, 5.09], "O36": [8.67, 4.35, 1.07], "O37": [10.14, 7.97, 1.64], "O38": [5.57, 1.1, 10.1], "O39": [9.6, 5.77, 3.84], "O40": [1.12, 7.64, 5.08], "O41": [0.56, 7.69, 10.29], "O42": [5.56, 6.47, 1.66], "O43": [5.19, 10.17, 0.38], "O44": [9.01, 8.42, 4.2], "O45": [1.25, 2.38, 4.8], "O46": [3.94, 3.25, 9.78], "O47": [5.96, 7.8, 7.59], "O48": [0.91, 9.47, 3.23], "O49": [6.46, 4.76, 9.46], "O50": [1.7, 5.43, 9.55], "O51": [2.92, 0.15, 7.9], "O52": [0.31, 6.98, 7.92], "O53": [10.58, -0.02, 9.11], "O54": [3.12, 10.57, 3.61], "O55": [3.07, 6.75, 7.3], "O56": [9.07, 7.45, 9.44], "O57": [3.5, 6.95, 0.02], "O58": [9.49, 2.67, 3.74], "O59": [3.82, 1.52, 5.39], "O60": [0.0, 3.83, 8.78], "O61": [4.81, 3.33, 3.99], "O62": [5.56, 10.47, 4.6], "O63": [1.73, 7.18, 2.15], "O64": [0.06, 5.55, 0.54], "O65": [4.97, 1.23, 2.02], "O66": [7.13, 9.21, 1.81], "O67": [4.55, 5.03, 5.66], "O68": [10.21, 1.58, 6.78], "O69": [8.44, 3.38, 6.28], "O70": [6.57, 8.01, 5.03], "O71": [6.51, 7.24, 10.26], "O72": [10.36, 2.31, -0.39], "O73": [5.53, 10.49, 7.42], "O74": [10.8, 5.14, 6.0], "O75": [7.87, 2.03, 8.84], "O76": [2.0, 3.34, 0.27], "O77": [7.16, 0.42, 3.14], "O78": [8.53, 7.67, 6.91], "O79": [7.39, 10.06, 10.35], "O80": [1.75, 4.89, 4.66], "O81": [3.7, 8.69, 5.56], "O82": [8.36, -1.0, 8.35], "O83": [6.99, 5.67, 6.59], "O84": [2.42, 1.56, 2.18], "O85": [3.38, 4.58, 2.01], "O86": [4.05, 6.82, 4.01], "O87": [1.18, 1.61, 9.02], "O88": [6.84, 5.29, 4.09], "O89": [5.77, 3.83, 1.31], "O90": [3.92, 8.78, 2.04], "O91": [2.39, 3.99, 7.09], "O92": [8.87, 5.04, 8.53], "O93": [8.27, 1.39, 0.86], "O94": [10.12, 9.84, -0.04], "O95": [8.08, 10.58, 5.48], "O96": [11.11, 1.24, 1.8], "O97": [1.44, 9.28, 8.47], "O98": [1.82, 10.35, 0.72], "O99": [5.49, 3.0, 7.24], "O100": [10.67, 9.74, 6.53], "O101": [1.69, 10.79, 5.66], "O102": [6.91, 2.06, 5.01], "O103": [10.45, 11.26, 4.11], "O104": [3.31, 0.96, -0.1], "O105": [8.13, 6.72, 1.45], "O106": [3.96, 8.71, 9.39], "O107": [11.02, 4.19, 2.27], "Ag108": [2.0, 3.44, 8.98]}}, "gap_in_hse06_ev": 5.72, "gap_in_r2scan_ev": 4.56, "levels": [{"charges": "0/−1", "above_valence_edge_in_hse06_ev": 1.3, "below_conduction_edge_in_hse06_ev": 4.42, "above_valence_edge_in_r2scan_ev": 0.72, "notes_on_hse06": ["Here the spin changes on the atoms beside the Ag, and hardly on the Ag itself."]}, {"charges": "−1/−2", "above_valence_edge_in_hse06_ev": 1.83, "below_conduction_edge_in_hse06_ev": 3.89, "above_valence_edge_in_r2scan_ev": 1.25}, {"charges": "−2/−3", "above_valence_edge_in_hse06_ev": 2.46, "below_conduction_edge_in_hse06_ev": 3.26, "above_valence_edge_in_r2scan_ev": 1.81}], "vertical_levels": [{"from_charge": "0", "to_charge": "−1", "above_valence_edge_in_hse06_ev": 2.79, "below_conduction_edge_in_hse06_ev": 2.93}, {"from_charge": "−1", "to_charge": "0", "above_valence_edge_in_hse06_ev": 0.28, "below_conduction_edge_in_hse06_ev": 5.43}, {"from_charge": "−1", "to_charge": "−2", "above_valence_edge_in_hse06_ev": 3.1, "below_conduction_edge_in_hse06_ev": 2.61}, {"from_charge": "−2", "to_charge": "−1", "above_valence_edge_in_hse06_ev": 0.79, "below_conduction_edge_in_hse06_ev": 4.93}, {"from_charge": "−2", "to_charge": "−3", "above_valence_edge_in_hse06_ev": 3.92, "below_conduction_edge_in_hse06_ev": 1.79}, {"from_charge": "−3", "to_charge": "−2", "above_valence_edge_in_hse06_ev": 1.14, "below_conduction_edge_in_hse06_ev": 4.57}], "u_by_charge_in_hse06_ev": {"−2": 0.63}, "states_in_hse06": [{"charge": "0", "unpaired_electrons": 1, "carriers": "on or beside the defect", "lowest_of_the_charges_tried_at_fermi_levels": "below 1.30 eV", "formation_energy_in_r2scan_ev": 12.76, "bonds_of_the_added_Ag": "O at 1.96, O at 1.98, O at 1.99, O at 2.02, O at 2.34, O at 2.39 Å", "atoms_with_most_spin": [{"atom": "O87", "spin": 0.66, "from_the_added_atom_angstrom": 2.4, "bonds": "Hf at 2.06, Hf at 2.10, Ag at 2.39 Å"}, {"atom": "O53", "spin": 0.16, "from_the_added_atom_angstrom": 4.6, "bonds": "Hf at 2.05, Hf at 2.14, Hf at 2.19 Å"}], "other_minima": [{"uncorrected_energy_over_this_in_hse06_ev": 0.11, "unpaired_electrons": 1}, {"uncorrected_energy_over_this_in_hse06_ev": 0.2, "unpaired_electrons": 3}, {"uncorrected_energy_over_this_in_hse06_ev": 0.41, "unpaired_electrons": 3, "carriers": "some away from the defect"}, {"uncorrected_energy_over_this_in_hse06_ev": 0.61, "unpaired_electrons": 3, "carriers": "some trapped elsewhere in the film"}, {"uncorrected_energy_over_this_in_hse06_ev": 0.65, "unpaired_electrons": 1, "carriers": "some trapped elsewhere in the film"}], "unpaired_electrons_tried_in_either_method": [1, 3], "starts": {"HSE06": 8, "r²SCAN": 30}, "largest_force_ev_per_angstrom": 0.028, "relaxed_positions_of_atoms_that_moved_over_0.15_angstrom": {"Hf8": [9.51, 3.02, 8.07], "Hf13": [4.03, 2.79, 0.78], "Hf19": [1.15, 1.37, 0.45], "Hf22": [10.36, 8.91, 8.25], "O41": [0.48, 7.82, 10.23], "O46": [3.91, 3.16, 9.59], "O49": [6.55, 4.82, 9.35], "O50": [1.69, 5.64, 9.64], "O53": [10.48, -0.11, 9.02], "O69": [8.45, 3.23, 6.4], "O83": [7.27, 5.61, 6.57], "O85": [3.57, 4.55, 1.87], "O87": [0.85, 1.36, 9.17], "O89": [5.92, 3.61, 0.68], "O92": [9.01, 4.98, 8.58], "O94": [10.06, 9.94, 0.15], "O102": [6.96, 2.15, 4.87]}}, {"charge": "−1", "unpaired_electrons": 0, "carriers": "on or beside the defect", "lowest_of_the_charges_tried_at_fermi_levels": "above 1.30 eV and below 1.83 eV", "formation_energy_in_r2scan_ev": 13.48, "correction_included_in_hse06_ev": 0.19, "bonds_of_the_added_Ag": "O at 2.00, O at 2.00, O at 2.01, O at 2.06, O at 2.39 Å", "other_minima": [{"uncorrected_energy_over_this_in_hse06_ev": 0.21, "unpaired_electrons": 2}], "unpaired_electrons_tried_in_either_method": [0, 2], "starts": {"HSE06": 4, "r²SCAN": 23}, "largest_force_ev_per_angstrom": 0.033, "relaxed_positions_of_atoms_that_moved_over_0.15_angstrom": {"Hf3": [10.74, 9.09, 4.46], "Hf4": [8.6, 0.65, 9.63], "Hf8": [9.37, 3.53, 7.46], "Hf9": [10.72, 3.85, 4.45], "Hf11": [7.24, 9.42, 3.82], "Hf12": [7.25, 6.61, 8.47], "Hf13": [4.06, 2.89, 1.04], "Hf17": [9.99, 5.91, 1.99], "Hf18": [1.23, 5.9, 6.41], "Hf22": [10.13, 8.98, 8.22], "Hf23": [6.81, 0.27, 1.2], "Hf25": [8.76, 1.14, 4.85], "Hf27": [0.8, -0.12, 7.75], "Hf28": [7.0, 9.4, 6.86], "Hf30": [8.7, 8.5, 0.4], "Hf33": [6.26, 4.0, 5.67], "Hf34": [0.76, 8.75, 1.16], "Hf35": [8.13, 6.44, 5.22], "O37": [10.26, 8.06, 1.69], "O38": [5.89, 0.94, 9.8], "O39": [9.71, 5.74, 4.01], "O41": [0.86, 7.33, 10.48], "O43": [5.37, 10.21, 0.34], "O44": [8.93, 8.23, 4.18], "O46": [4.32, 3.22, 10.06], "O47": [5.8, 7.93, 7.68], "O49": [6.57, 4.83, 9.57], "O50": [1.63, 5.32, 9.38], "O51": [2.86, -0.04, 7.92], "O52": [0.16, 6.94, 7.96], "O53": [10.17, 0.09, 8.49], "O57": [3.67, 6.79, -0.17], "O58": [9.26, 2.57, 3.53], "O60": [-0.47, 3.7, 9.17], "O67": [4.32, 5.01, 5.53], "O68": [10.0, 2.14, 6.06], "O69": [8.29, 4.35, 5.83], "O71": [6.56, 7.38, 10.33], "O72": [10.4, 1.96, -0.31], "O73": [5.44, 10.59, 7.3], "O74": [10.81, 4.8, 6.29], "O75": [8.02, 2.3, 8.53], "O77": [7.31, 0.44, 3.23], "O79": [7.85, 10.21, 10.63], "O80": [1.54, 4.79, 4.76], "O82": [8.04, -1.08, 8.38], "O83": [6.46, 5.82, 6.69], "O87": [1.13, 1.44, 9.06], "O88": [6.7, 5.46, 4.1], "O89": [5.83, 3.99, 1.59], "O91": [2.26, 3.83, 7.11], "O92": [8.78, 5.32, 8.21], "O93": [8.08, 1.74, 0.73], "O94": [10.46, 9.61, -0.44], "O95": [8.07, 10.43, 5.41], "O97": [1.19, 9.22, 8.64], "O99": [5.44, 3.15, 7.29], "O100": [10.68, 9.61, 6.34], "O102": [6.94, 2.09, 5.24], "O103": [10.45, 11.05, 3.95], "O104": [3.48, 1.0, -0.1], "O106": [3.83, 8.8, 9.46], "O107": [10.95, 4.12, 2.41]}}, {"charge": "−2", "unpaired_electrons": 1, "carriers": "on or beside the defect", "lowest_of_the_charges_tried_at_fermi_levels": "above 1.83 eV and below 2.46 eV", "formation_energy_in_r2scan_ev": 14.73, "correction_included_in_hse06_ev": 0.54, "bonds_of_the_added_Ag": "O at 2.11, O at 2.15, O at 2.18, O at 2.23, O at 2.46 Å", "atoms_with_most_spin": [{"atom": "Ag108", "spin": 0.51}, {"atom": "O76", "spin": 0.16, "from_the_added_atom_angstrom": 2.2, "bonds": "Hf at 2.09, Hf at 2.15, Ag at 2.18, Hf at 2.37 Å"}, {"atom": "O50", "spin": 0.13, "from_the_added_atom_angstrom": 2.2, "bonds": "Hf at 2.15, Ag at 2.15, Hf at 2.16, Hf at 2.26 Å"}], "other_minima": [{"uncorrected_energy_over_this_in_hse06_ev": 0.07, "unpaired_electrons": 1}, {"uncorrected_energy_over_this_in_hse06_ev": 0.29, "unpaired_electrons": 1}], "unpaired_electrons_tried_in_either_method": [1], "starts": {"HSE06": 3, "r²SCAN": 21}, "largest_force_ev_per_angstrom": 0.018, "relaxed_positions_of_atoms_that_moved_over_0.15_angstrom": {"Hf3": [10.77, 9.05, 4.43], "Hf4": [8.59, 0.62, 9.61], "Hf7": [6.04, 2.88, 9.08], "Hf8": [9.42, 3.5, 7.46], "Hf9": [10.7, 3.84, 4.44], "Hf11": [7.25, 9.41, 3.82], "Hf13": [4.05, 2.9, 1.07], "Hf14": [2.94, 3.42, 5.21], "Hf17": [10.02, 5.9, 1.97], "Hf18": [1.29, 5.82, 6.41], "Hf19": [1.27, 1.44, 0.34], "Hf22": [10.11, 8.92, 8.18], "Hf23": [6.81, 0.27, 1.21], "Hf24": [2.16, 5.68, 0.71], "Hf25": [8.78, 1.11, 4.86], "Hf27": [0.77, -0.15, 7.77], "Hf28": [6.98, 9.38, 6.86], "Hf30": [8.73, 8.49, 0.39], "Hf33": [6.29, 3.99, 5.66], "Hf34": [0.78, 8.76, 1.14], "Hf35": [8.16, 6.43, 5.21], "O36": [8.78, 4.45, 1.08], "O37": [10.29, 8.07, 1.68], "O38": [5.93, 0.9, 9.74], "O39": [9.74, 5.75, 4.01], "O41": [0.9, 7.34, 10.5], "O43": [5.38, 10.21, 0.33], "O44": [8.93, 8.22, 4.17], "O46": [4.36, 3.18, 10.09], "O47": [5.81, 7.9, 7.69], "O49": [6.6, 4.83, 9.56], "O50": [1.63, 5.37, 9.38], "O51": [2.86, -0.03, 7.91], "O52": [0.17, 6.91, 7.94], "O53": [10.06, 0.04, 8.39], "O57": [3.72, 6.77, -0.18], "O58": [9.24, 2.55, 3.53], "O60": [-0.41, 3.65, 9.16], "O65": [5.11, 1.25, 2.07], "O67": [4.38, 5.04, 5.43], "O68": [10.01, 2.11, 6.06], "O69": [8.33, 4.33, 5.81], "O71": [6.59, 7.38, 10.32], "O72": [10.36, 1.89, -0.3], "O73": [5.42, 10.57, 7.28], "O74": [10.85, 4.74, 6.28], "O75": [8.04, 2.3, 8.52], "O77": [7.33, 0.42, 3.23], "O79": [7.95, 10.24, 10.72], "O80": [1.52, 4.81, 4.68], "O82": [7.98, -1.17, 8.45], "O83": [6.5, 5.81, 6.67], "O84": [2.56, 1.58, 2.2], "O86": [4.18, 6.95, 3.97], "O87": [1.06, 1.29, 9.13], "O88": [6.77, 5.45, 4.08], "O89": [5.85, 4.01, 1.58], "O92": [8.81, 5.29, 8.2], "O93": [8.01, 1.8, 0.73], "O94": [10.49, 9.56, -0.48], "O95": [8.07, 10.42, 5.43], "O97": [1.17, 9.19, 8.63], "O99": [5.49, 3.17, 7.29], "O100": [10.68, 9.55, 6.31], "O102": [6.95, 2.07, 5.25], "O103": [10.45, 11.03, 3.94], "O104": [3.5, 1.01, -0.08], "O105": [8.27, 6.77, 1.5], "O106": [3.83, 8.81, 9.47], "O107": [10.93, 4.1, 2.4], "Ag108": [2.02, 3.3, 8.93]}}, {"charge": "−3", "unpaired_electrons": 0, "carriers": "on or beside the defect", "lowest_of_the_charges_tried_at_fermi_levels": "above 2.46 eV", "formation_energy_in_r2scan_ev": 16.54, "correction_included_in_hse06_ev": 1.03, "bonds_of_the_added_Ag": "O at 2.19, O at 2.28, O at 2.54 Å", "unpaired_electrons_tried_in_either_method": [0, 2], "starts": {"HSE06": 2, "r²SCAN": 15}, "largest_force_ev_per_angstrom": 0.013, "relaxed_positions_of_atoms_that_moved_over_0.15_angstrom": {"Hf2": [10.67, 5.74, 9.12], "Hf3": [10.76, 9.04, 4.41], "Hf4": [8.58, 0.6, 9.6], "Hf7": [6.05, 2.87, 9.11], "Hf8": [9.43, 3.47, 7.47], "Hf9": [10.65, 3.84, 4.44], "Hf11": [7.22, 9.41, 3.82], "Hf13": [4.01, 2.92, 1.1], "Hf14": [2.91, 3.46, 5.09], "Hf17": [10.03, 5.91, 1.97], "Hf18": [1.31, 5.78, 6.4], "Hf19": [1.24, 1.51, 0.38], "Hf22": [10.08, 8.86, 8.18], "Hf23": [6.79, 0.29, 1.22], "Hf24": [2.17, 5.64, 0.69], "Hf25": [8.76, 1.09, 4.87], "Hf27": [0.73, -0.2, 7.79], "Hf28": [6.96, 9.37, 6.9], "Hf30": [8.73, 8.49, 0.37], "Hf31": [7.01, 5.43, 0.71], "Hf33": [6.3, 3.99, 5.66], "Hf34": [0.79, 8.77, 1.15], "Hf35": [8.17, 6.43, 5.21], "O36": [8.78, 4.47, 1.07], "O37": [10.28, 8.09, 1.68], "O38": [5.94, 0.85, 9.73], "O39": [9.75, 5.77, 4.02], "O41": [0.94, 7.34, 10.54], "O42": [5.65, 6.63, 1.7], "O43": [5.37, 10.23, 0.34], "O44": [8.91, 8.23, 4.17], "O46": [4.37, 3.16, 10.11], "O47": [5.81, 7.87, 7.7], "O49": [6.6, 4.83, 9.57], "O50": [1.63, 5.36, 9.4], "O51": [2.83, -0.01, 7.92], "O52": [0.17, 6.88, 7.94], "O53": [9.97, 0.0, 8.32], "O56": [9.07, 7.29, 9.5], "O57": [3.75, 6.75, -0.18], "O58": [9.19, 2.55, 3.55], "O60": [-0.38, 3.58, 9.16], "O67": [4.42, 5.07, 5.37], "O68": [10.0, 2.08, 6.06], "O69": [8.36, 4.31, 5.79], "O71": [6.59, 7.38, 10.32], "O72": [10.3, 1.86, -0.27], "O73": [5.39, 10.55, 7.29], "O74": [10.87, 4.71, 6.3], "O75": [8.04, 2.28, 8.53], "O76": [2.09, 3.38, 0.43], "O77": [7.31, 0.41, 3.24], "O79": [8.06, 10.31, 10.85], "O80": [1.47, 4.84, 4.62], "O82": [7.91, -1.26, 8.55], "O83": [6.53, 5.8, 6.67], "O84": [2.56, 1.56, 2.31], "O86": [4.21, 7.0, 3.97], "O87": [0.96, 1.14, 9.23], "O88": [6.81, 5.45, 4.07], "O89": [5.84, 4.06, 1.59], "O90": [3.85, 8.82, 1.89], "O91": [2.46, 4.08, 6.82], "O92": [8.83, 5.25, 8.19], "O93": [7.89, 1.89, 0.76], "O94": [10.5, 9.52, -0.52], "O95": [8.04, 10.41, 5.47], "O96": [11.16, 1.37, 1.92], "O97": [1.15, 9.15, 8.62], "O98": [1.86, 10.48, 0.78], "O99": [5.52, 3.2, 7.32], "O100": [10.66, 9.5, 6.29], "O102": [6.93, 2.06, 5.27], "O103": [10.42, 11.01, 3.94], "O104": [3.48, 1.02, -0.04], "O105": [8.29, 6.78, 1.51], "O106": [3.8, 8.82, 9.47], "O107": [10.88, 4.08, 2.41], "Ag108": [2.18, 2.98, 8.69]}}]}